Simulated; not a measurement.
{"material": "amorphous Si₄₀Al₃₈B₂₂ oxynitride with 17% N", "nominal_atomic_percent": {"Al": 14.8, "B": 8.57, "N": 10.38, "O": 50.66, "Si": 15.58}, "how_its_cells_were_made": "The learned potential PET-MAD-S 1.6 cooled 6 melts of about 99 atoms (starting temperature 4000 to 4400 K) at 110 to 120 K/ps, with its pressure corrected to DFT's, to 45% of their starting temperature, and then to 300 K in a few ps. VASP, in r²SCAN+rVV10 without spin, then relaxed each glass's atoms and volume at 0 K. Springs kept the hot anions from pairing. So fast a quench leaves more disorder than a real glass has, and the composition may really crystallise or unmix.", "caution": "Some of these results are doubtful; see the notes after them.", "cells": 6, "density": {"method": "The volume that VASP's r²SCAN+rVV10 gave after the learned potential's quench.", "known_error": "It was 4% from the measured density (root mean square) in 45 oxide glasses and dense films.", "g_per_cm3": 2.55}, "thermal_conductivity": {"method": "Calculated by the harmonic theory of Allen and Feldman, in r²SCAN+rVV10 without spin, by our plane-wave PAW DFT code. That relaxed each cell's atoms again at its volume, to 0.003 eV/Å, and found its force constants by perturbation theory, at 500 eV and Γ. They were interpolated to 4×4×4 wavevectors, with the long-ranged forces of the Born charges. A mode's diffusivity sums its couplings to the others by the heat flux, and we gave that sum's delta function a Gaussian's standard deviation of 1.6 to 1.7 meV, which is four spacings of the lower half of the modes. The modes have Bose–Einstein statistics, and the structure is frozen at every temperature. Anharmonicity, the long free paths of sound waves, any electrons' heat and a film's interfaces are left out.", "known_error": "It usually reads low, and it failed its check on films. For about 55 bulk oxide glasses at room temperature, it gave a median 0.8 of the measured value, and 0.65 to 1.1 for eight in ten. About a quarter of those were measured as diffusivities, which we multiplied by our own heat capacities. For 19 oxide and nitride films the median was 0.8 too, but that range was 0.5 to 1.6, and it predicted the changes between one laboratory's films no better than assuming none. In–Zn and In–Ga–Zn oxides read 0.45 to 0.75, and no oxide of Hf or Zr could be checked. Other temperatures are nearly unchecked, and the cold values can be much lower still, as Si₃N₄'s was at 100 K.", "numerical_tests": "In tests on three to fourteen oxide cells each, other k-points, a higher cutoff or HSE06 moved the value at 300 K by under 2%. Twice the atoms moved Al₂O₃'s by 2%, and SiO₂'s by −1 ± 8%. VASP's force constants, with our own sum, agreed within 3% in two cells.", "at_300_k_w_per_m_k": 0.98, "its_standard_error_over_the_cells": 0.03, "by_cell_at_300_k_w_per_m_k": {"1": 1.03, "2": 0.859, "3": 1.0, "4": 1.02, "5": 0.989, "6": 0.974}, "thermal_diffusivity_at_300_k_mm2_per_s": 0.494, "by_temperature_w_per_m_k": {"100 K": 0.437, "150 K": 0.64, "200 K": 0.789, "250 K": 0.898, "300 K": 0.98, "400 K": 1.09, "500 K": 1.16, "600 K": 1.2}}, "minimum_thermal_conductivity": {"method": "Cahill and Pohl's formula, for comparison, with the speeds of sound from Voigt's averages of VASP's r²SCAN+rVV10 elastic constants. For those a learned potential proposed how the ions follow a strain.", "known_error": "For about 75 oxides and nitrides, the value at 300 K was a median 1.0 times the measured one, and 0.7 to 1.6 for eight in ten. Such cells' Young's moduli average about a fifth under the measured ones, so the speeds are probably a tenth low.", "longitudinal_and_transverse_speeds_km_per_s": [6.82, 3.81], "at_300_k_w_per_m_k": 1.2, "at_high_temperature_w_per_m_k": 1.5}, "thermodynamics": {"method": "Our harmonic sums over the same r²SCAN+rVV10 modes of our DFT code, at constant volume.", "known_error": "They weren't checked against measurements. They leave out anharmonicity, expansion, the glass transition and the configurational entropy.", "heat_capacity_j_per_g_k": {"100 K": 0.25, "150 K": 0.413, "200 K": 0.555, "250 K": 0.676, "300 K": 0.776, "400 K": 0.928, "500 K": 1.03, "600 K": 1.1}, "vibrational_entropy_at_300_k_j_per_k_and_mole_of_atoms": 13.0, "zero_point_energy_mev_per_atom": 106.0}, "vibrations": {"method": "Our sums over the same harmonic r²SCAN+rVV10 modes and Allen–Feldman diffusivities of our DFT code, with the cells pooled. A participation ratio is 1 where all atoms share a mode's energy equally.", "known_error": "They weren't checked against measurements. In four cells of various glasses, VASP's wavenumbers agreed within about 5 cm⁻¹ (root mean square). So small a cell describes the lowest band poorly, and overstates a localised mode's participation ratio.", "columns": ["per cent of the modes", "their mean diffusivity in mm²/s", "per cent of the conductivity at 300 K", "their mean participation ratio at Γ", "per cent of the infrared intensity at Γ, by the Born charges of every cell"], "by_wavenumber_per_cm": {"0 to 100": [3.9, 0.978, 13.0, 0.37, 0.2], "100 to 200": [11.0, 0.7, 25.4, 0.45, 0.8], "200 to 300": [12.7, 0.571, 22.2, 0.44, 2.3], "300 to 400": [12.3, 0.474, 16.0, 0.46, 4.6], "400 to 500": [10.4, 0.375, 9.4, 0.42, 6.5], "500 to 600": [7.9, 0.333, 5.3, 0.36, 6.6], "600 to 700": [8.6, 0.282, 3.9, 0.32, 7.4], "700 to 800": [7.7, 0.226, 2.3, 0.28, 8.8], "800 to 900": [5.6, 0.158, 0.9, 0.19, 8.9], "900 to 1000": [4.6, 0.13, 0.5, 0.11, 11.5], "1000 to 1100": [6.2, 0.161, 0.6, 0.15, 15.2], "1100 to 1200": [4.0, 0.217, 0.4, 0.12, 9.7], "1200 to 1300": [1.9, 0.138, 0.1, 0.07, 4.9], "1300 to 1400": [1.2, 0.163, 0.0, 0.05, 4.9], "1400 to 1500": [1.1, 0.097, 0.0, 0.05, 4.3], "1500 to 1600": [0.5, 0.071, 0.0, 0.02, 1.5], "1800 to 1900": [0.1, 0.059, 0.0, 0.02, 0.4], "1900 to 2000": [0.2, 0.037, 0.0, 0.02, 1.2], "2000 to 2100": [0.1, 0.013, 0.0, 0.02, 0.4]}}, "dielectric_response": {"method": "Perturbation theory in r²SCAN+rVV10 by our DFT code, on a shifted 2×2×2 mesh, with the ions' part from the harmonic modes at Γ. One soft mode can dominate that part in a cell, so these are medians over every cell.", "known_error": "These weren't themselves checked against measurements. In 356 oxide cells both constants were a median 2% above those of a method in VASP, whose static constant erred by about 25% against measured oxides. That one was 1.6 to 1.8 times too high for five of nine films with much La or Zr, and only 0.4 to 0.6 of the four highest measured constants, those of Nb₂O₅, SrTa₂O₆, LaLuO₃ and a bismuth borate.", "electronic_dielectric_constant": 2.63, "static_dielectric_constant": 5.9, "mean_born_charges_e": {"Al": 2.75, "B": 2.1, "N": -2.01, "O": -1.73, "Si": 3.17}}, "notes_on_the_results": {"caution": ["In these cells, as last relaxed in r²SCAN+rVV10 by our DFT code, boron has only two neighbours within 2 Å at 5 of 51 sites. The learned potential's fast quench often leaves such atoms, which a real glass needn't have. In r²SCAN+rVV10, cells with them typically have a harmonic mode at 1,800 to 2,100 cm⁻¹, which cells without them lack."]}, "run_times": ["r²SCAN+rVV10 relaxation, perturbation theory with a field and Allen–Feldman sums in our DFT code, 6 runs (95 to 100 atoms): 263 to 639 s each on 16 vCPUs (AMD EPYC)."]}